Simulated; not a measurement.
{"material": "amorphous Nb₂O₅", "defect": "interstitial O", "method": "These results are calculated by density functional theory, in the hybrid HSE06 unless a key names another functional. The film is modelled by 6 periodic cells, with no surface, which were chosen from 8 for a low energy and a wide gap. First the learned potential PET-MAD-S 1.6 quenched them from the melt at about 60 K/ps, with springs to keep hot anions from pairing. r²SCAN then aged each by keeping whichever of over 100 local disturbances lowered it, and r²SCAN+rVV10 relaxed it to zero stress. Plain r²SCAN then relaxed its atoms once more. Each site is a random hollow of a cell. The film only relaxes about the defect, and isn't melted or annealed with it. The search can move the defect by a bond or more, and to another place at each charge. Our plane-wave PAW DFT code relaxed each charge at fixed volume and spin, first in r²SCAN (500 eV) from distorted starts and from the neighbouring charges' structures, and then in HSE06 (450 eV) from the best of those, at Γ. Spin–orbit coupling and zero-point motion are left out. Charged cells have Kumagai and Oba's correction, and vertical levels that of Gake et al., both in our own code, with the film's dielectric constants from perturbation theory in r²SCAN, at Γ in one to three of its cells.", "known_error": "In our tests, mostly on vacancies, H and main-group guests in oxides and nitrides, a site's thermodynamic level in HSE06 moved by 0.05 eV in VASP at the same structures (root mean square), by 0.2 in a cell four times as large, and by 0.2 with 60% more starts, which moved a mean of six sites by 0.1. Most hardly moved, and a few by 1 eV or more. Those starts moved HSE06's vertical levels by 0.4 eV, and formation energies in both HSE06 and r²SCAN by 0.2, apart from two sites in Si₃N₄. Where we compared them, HSE06's gaps of such cells lay from about 1.5 eV under measured ones (SiO₂ and AlN) to about 1 over (Nb₂O₅), so whether a level near an edge is in a real film's gap isn't settled.", "check_against_measurements": "In HSE06, eleven vertical levels in amorphous oxides were 0.9 eV from measured absorption, photoemission and detrapping energies (root mean square), which misses our bar of 0.6, though an absorption also has the attraction that these leave out. The error in a change was 1.2 eV, against 2.1 for predicting none. HSE06's thermodynamic levels in two silicate glasses failed against redox potentials in melts: under 80% of pairs were in order, and changes were worse than predicting none. A melt compensates each charge and these cells don't, and the errors follow the defect's charge, by about 1 eV for each unit.", "warnings": ["Some of these results are doubtful; see the notes after them."], "definitions": "A level is the Fermi level at which two relaxed charges are equal in energy, whatever barrier lies between them. A vertical level keeps the atoms of its first charge, and has no attraction between electron and hole. Each method's edges are its own highest filled and lowest empty levels of the same cell with nothing added. They can be tail states, and they and the film's own traps can lie on the miscoordinated atoms that a fast quench leaves. U is the level at which a charge gains an electron less that at which it loses one. It is given only at sites where every carrier is on or beside the defect, so its mean needn't be the difference of the mean levels. A carrier counts as spread if under about half of it lies in a sphere of 15 atoms' volume. So small a cell can't hold a shallow, hydrogen-like state. A state with no unpaired electron is spin-restricted. Each method has its own state of each charge, which is the lowest that it found, except that one with a spread carrier has to be 0.7 eV lower to count, and one with a carrier trapped elsewhere 0.5 eV. Charges that weren't tried can be lower, as the film itself can trap further carriers. A bond is any contact within 0.45 Å of the covalent radii's sum that no third atom bridges at over 80°. Formation energies have the Fermi level at the method's own valence edge, and exchange atoms with O₂ molecules. They leave out what the glass itself gained, where undoing the defect shows a gain.", "charges_tried": ["+1", "0", "−1", "−2"], "sites": 6, "levels": [{"charges": "+1/0", "above_valence_edge_in_hse06_ev": {"mean": 1.71, "standard_deviation": 0.23, "sites": 6}, "below_conduction_edge_in_hse06_ev": {"mean": 2.6, "standard_deviation": 0.22, "sites": 6}, "above_valence_edge_by_site_in_hse06_ev": [1.89, 1.42, 1.82, 1.55, 2.01, 1.57], "above_valence_edge_in_r2scan_ev": {"mean": 0.9, "standard_deviation": 0.21, "sites": 6}}, {"charges": "0/−1", "above_valence_edge_in_hse06_ev": {"mean": 2.65, "standard_deviation": 0.34, "sites": 6}, "below_conduction_edge_in_hse06_ev": {"mean": 1.66, "standard_deviation": 0.34, "sites": 6}, "above_valence_edge_by_site_in_hse06_ev": [3.0, 2.15, 2.64, 2.95, 2.79, 2.37], "above_valence_edge_in_r2scan_ev": {"mean": 1.65, "standard_deviation": 0.28, "sites": 6}}, {"charges": "−1/−2", "above_valence_edge_in_hse06_ev": {"mean": 1.39, "standard_deviation": 0.13, "sites": 6}, "below_conduction_edge_in_hse06_ev": {"mean": 2.92, "standard_deviation": 0.1, "sites": 6}, "above_valence_edge_by_site_in_hse06_ev": [1.37, 1.24, 1.52, 1.42, 1.53, 1.25], "above_valence_edge_in_r2scan_ev": {"mean": 0.7, "standard_deviation": 0.15, "sites": 6}}, {"charges": "0/−2", "above_valence_edge_in_hse06_ev": {"mean": 2.02, "standard_deviation": 0.21, "sites": 6}, "below_conduction_edge_in_hse06_ev": {"mean": 2.29, "standard_deviation": 0.21, "sites": 6}, "above_valence_edge_by_site_in_hse06_ev": [2.19, 1.69, 2.08, 2.19, 2.16, 1.81], "above_valence_edge_in_r2scan_ev": {"mean": 1.17, "standard_deviation": 0.21, "sites": 6}}], "vertical_levels": [{"from_charge": "+1", "to_charge": "0", "above_valence_edge_in_hse06_ev": {"mean": 3.81, "standard_deviation": 0.49, "sites": 6}, "below_conduction_edge_in_hse06_ev": {"mean": 0.51, "standard_deviation": 0.49, "sites": 6}, "above_valence_edge_by_site_in_hse06_ev": [4.18, 3.04, 3.67, 3.53, 4.36, 4.06], "notes_on_hse06": ["At 1 of the 6 sites it lies within the conduction band."]}, {"from_charge": "0", "to_charge": "+1", "above_valence_edge_in_hse06_ev": {"mean": -0.01, "standard_deviation": 0.08, "sites": 6}, "below_conduction_edge_in_hse06_ev": {"mean": 4.32, "standard_deviation": 0.07, "sites": 6}, "above_valence_edge_by_site_in_hse06_ev": [0.01, -0.11, 0.09, 0.01, 0.06, -0.1], "notes_on_hse06": ["At 2 of the 6 sites it lies within the valence band."]}, {"from_charge": "−1", "to_charge": "0", "above_valence_edge_in_hse06_ev": {"mean": 0.05, "sites": 1}, "below_conduction_edge_in_hse06_ev": {"mean": 4.19, "sites": 1}, "above_valence_edge_by_site_in_hse06_ev": [0.05, null, null, null, null, null], "notes_on_hse06": ["At 5 of the 6 sites there is no value, as a carrier lay away from the defect, the orbital nearest the gap wasn't the defect's, the changed state wasn't found on it, or a calculation failed. The mean leaves such sites out."]}, {"from_charge": "−1", "to_charge": "−2", "above_valence_edge_in_hse06_ev": {"mean": 3.41, "standard_deviation": 0.31, "sites": 6}, "below_conduction_edge_in_hse06_ev": {"mean": 0.91, "standard_deviation": 0.28, "sites": 6}, "above_valence_edge_by_site_in_hse06_ev": [3.42, 2.78, 3.63, 3.61, 3.48, 3.51]}, {"from_charge": "−2", "to_charge": "−1", "above_valence_edge_in_hse06_ev": {"mean": 0.08, "standard_deviation": 0.01, "sites": 3}, "below_conduction_edge_in_hse06_ev": {"mean": 4.18, "standard_deviation": 0.04, "sites": 3}, "above_valence_edge_by_site_in_hse06_ev": [0.08, 0.09, null, 0.07, null, null], "notes_on_hse06": ["At 3 of the 6 sites there is no value, as a carrier lay away from the defect, the orbital nearest the gap wasn't the defect's, the changed state wasn't found on it, or a calculation failed. The mean leaves such sites out."]}], "u_by_charge_in_hse06_ev": {"0": {"mean": 0.94, "standard_deviation": 0.26, "sites": 6}, "−1": {"mean": -1.26, "standard_deviation": 0.27, "sites": 6}}, "states_in_hse06": [{"charge": "+1", "sites_by_where_its_carriers_lie": {"on or beside the defect": 6}, "sites_where_it_is_the_lowest_of_the_charges_tried_somewhere_in_the_gap": 6, "sites_by_unpaired_electrons": {"1": 6}, "sites_by_element_with_most_spin": {"O": 6}, "sites_with_a_new_bond_between_anions": {"O–O": 6}, "formation_energy_in_hse06_ev": {"mean": -0.84, "standard_deviation": 0.23, "sites": 6}, "formation_energy_in_r2scan_ev": {"mean": -0.2, "standard_deviation": 0.23, "sites": 6}}, {"charge": "0", "sites_by_where_its_carriers_lie": {"on or beside the defect": 6}, "sites_where_it_is_the_lowest_of_the_charges_tried_somewhere_in_the_gap": 6, "sites_by_unpaired_electrons": {"0": 6}, "sites_with_a_new_bond_between_anions": {"O–O": 6}, "formation_energy_in_hse06_ev": {"mean": 0.87, "standard_deviation": 0.12, "sites": 6}, "formation_energy_in_r2scan_ev": {"mean": 0.69, "standard_deviation": 0.13, "sites": 6}}, {"charge": "−1", "sites_by_where_its_carriers_lie": {"on or beside the defect": 6}, "sites_where_it_is_the_lowest_of_the_charges_tried_somewhere_in_the_gap": 0, "sites_by_unpaired_electrons": {"1": 6}, "sites_by_element_with_most_spin": {"O": 6}, "formation_energy_in_hse06_ev": {"mean": 3.52, "standard_deviation": 0.35, "sites": 6}, "formation_energy_in_r2scan_ev": {"mean": 2.34, "standard_deviation": 0.32, "sites": 6}}, {"charge": "−2", "sites_where_it_is_the_lowest_of_the_charges_tried_somewhere_in_the_gap": 6, "sites_by_unpaired_electrons": {"0": 6}, "formation_energy_in_hse06_ev": {"mean": 4.91, "standard_deviation": 0.44, "sites": 6}, "formation_energy_in_r2scan_ev": {"mean": 3.04, "standard_deviation": 0.45, "sites": 6}}], "film": {"cells": 6, "atoms_in_a_cell": {"Nb": 30, "O": 75}, "atoms_of_all_its_cells_by_number_of_bonds_in_r2scan": {"Nb": {"4": 2, "5": 55, "6": 112, "7": 11}, "O": {"1": 3, "2": 316, "3": 127, "4": 4}}, "density_in_r2scan_rvv10_g_per_cm3": 4.32, "static_dielectric_constant_in_r2scan": 28.46, "electronic_dielectric_constant_in_r2scan": 4.97, "gap_in_hse06_ev": 4.31, "gap_in_r2scan_ev": 3.21, "cells_found_to_trap_one_hole_stably_with_nothing_added_in_hse06": "6 of 6", "level_of_that_hole_above_valence_edge_in_hse06_ev": {"mean": 1.13, "standard_deviation": 0.15, "sites": 6}, "cells_found_to_trap_one_electron_stably_with_nothing_added_in_hse06": "6 of 6", "level_of_that_electron_above_valence_edge_in_hse06_ev": {"mean": 3.94, "standard_deviation": 0.12, "sites": 6}}, "notes_on_the_results": {"warnings": ["A later check found that this learned potential's quench tends to leave Nb₂O₅ too open. We haven't tested how that affects the defects."]}, "run_times": ["a batch of r²SCAN relaxations in our DFT code, 172 runs (105 to 106 atoms): 14 to 1,088 s each on 16 vCPUs (AMD EPYC).", "a batch of HSE06 relaxations in our DFT code, 57 runs (2 to 106 atoms): 22 to 612 s each on 16 vCPUs (AMD EPYC).", "a batch of HSE06 single points in our DFT code, 6 runs (106 atoms): 172 to 551 s each on 16 vCPUs (AMD EPYC)."]}